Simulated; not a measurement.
{"material": "amorphous La₄₀Sr₃₅Zr₁₇Hf₈ oxide", "nominal_atomic_percent": {"Hf": 3.27, "La": 16.33, "O": 59.18, "Sr": 14.29, "Zr": 6.94}, "how_its_cells_were_made": "The learned potential PET-MAD-S 1.6 cooled 6 melts of about 98 atoms (starting temperature 3900 to 4500 K) at 85 to 99 K/ps, with its pressure corrected to DFT's, to 45% of their starting temperature, and then to 300 K in a few ps. VASP, in r²SCAN+rVV10 without spin, then relaxed each glass's atoms and volume at 0 K. Springs kept the hot anions from pairing. So fast a quench leaves more disorder than a real glass has, and the composition may really crystallise or unmix.", "cell": "Number 4 of 6. One cell's values scatter about the glass's.", "atoms_in_the_cell": {"Hf": 4, "La": 16, "O": 58, "Sr": 14, "Zr": 6}, "structure": {"method": "A learned potential's quench, last relaxed in r²SCAN+rVV10 by our DFT code.", "cubic_cell_side_angstrom": 11.727, "positions_angstrom": {"Hf": [[7.88, 1.56, 9.09], [1.8, 7.04, 9.24], [2.39, 1.25, 6.47], [9.39, 10.56, 9.8]], "La": [[1.34, 3.4, 10.65], [7.68, 5.13, 6.44], [5.37, 2.6, 2.04], [11.49, 8.21, 11.54], [1.57, 2.73, 3.34], [4.66, 3.54, 8.81], [6.81, 4.76, 11.32], [9.88, 5.13, 9.36], [7.99, 10.04, 6.42], [3.69, 8.8, 11.56], [7.06, 1.8, 5.9], [7.89, 8.0, 0.7], [1.73, 4.72, 6.87], [6.89, 7.63, 9.02], [11.04, 11.42, 1.1], [10.67, 2.03, 7.51]], "O": [[11.26, 9.78, 9.59], [0.68, 0.42, 7.17], [6.04, 8.84, 11.04], [1.91, 7.22, 11.28], [8.89, 0.47, 1.81], [11.28, 3.16, 9.44], [11.42, 10.17, 2.84], [2.44, 2.55, 8.17], [8.7, 6.54, 7.86], [6.2, 5.64, 4.6], [7.68, 9.24, 2.89], [10.39, 4.19, 2.84], [9.45, 9.78, 11.65], [5.71, 3.78, 6.67], [6.02, 1.6, 8.4], [6.55, 11.27, 4.95], [3.22, 1.58, 1.85], [10.04, 9.49, 5.65], [5.47, 2.43, 4.27], [6.08, 0.33, 2.29], [2.53, 5.19, 9.25], [3.88, 11.5, 10.66], [6.51, 6.24, 1.4], [2.96, 8.72, 9.15], [7.97, 3.07, 1.92], [1.4, 4.32, 1.36], [3.79, 10.51, 1.57], [8.58, 0.43, 7.4], [3.69, 7.54, 1.77], [3.89, 4.41, 3.02], [11.52, 6.91, 9.58], [1.12, 1.14, 11.35], [8.07, 3.03, 10.45], [8.5, 3.11, 7.75], [11.11, 2.41, 5.01], [1.4, 7.11, 7.27], [4.74, 3.59, 11.36], [1.4, 10.18, 0.31], [0.56, 7.18, 2.29], [11.23, 1.67, 2.29], [5.99, 8.95, 7.31], [0.8, 4.91, 4.51], [9.48, 6.15, 4.89], [8.28, 6.49, 10.69], [8.69, 9.25, 8.52], [8.87, 0.68, 4.42], [9.77, 6.86, 1.51], [1.94, 0.64, 4.55], [10.94, 4.75, 11.56], [8.6, 3.47, 4.78], [3.55, 8.85, 4.41], [3.53, 5.79, 5.8], [2.86, 3.06, 5.49], [5.93, 5.46, 9.23], [9.86, 0.81, 9.81], [3.75, 11.66, 6.77], [7.42, 11.45, 9.93], [11.0, 4.53, 7.0]], "Sr": [[3.67, 8.23, 6.66], [5.16, 11.02, 8.55], [3.45, 5.43, 0.74], [4.23, 11.37, 4.08], [5.49, 7.74, 3.34], [1.96, 9.27, 2.66], [9.93, 2.47, 11.69], [11.31, 11.53, 4.9], [2.43, 6.43, 3.71], [6.12, 11.16, 0.1], [10.69, 8.01, 7.48], [8.07, 5.26, 2.99], [10.19, 8.19, 3.61], [1.44, 11.1, 9.3]], "Zr": [[11.41, 5.42, 1.65], [10.64, 4.48, 5.02], [2.74, 0.17, 0.51], [7.64, 11.26, 3.18], [4.66, 4.28, 4.96], [9.43, 2.21, 3.16]]}}, "density": {"method": "The volume that VASP's r²SCAN+rVV10 gave after the learned potential's quench.", "known_error": "It was 4% from the measured density (root mean square) in 45 oxide glasses and dense films.", "g_per_cm3": 5.81}, "thermal_conductivity": {"method": "Calculated by the harmonic theory of Allen and Feldman, in r²SCAN+rVV10 without spin, by our plane-wave PAW DFT code. That relaxed the cell's atoms again at its volume, to 0.003 eV/Å, and found its force constants by perturbation theory, at 500 eV and Γ. They were interpolated to 4×4×4 wavevectors, with the long-ranged forces of the Born charges. A mode's diffusivity sums its couplings to the others by the heat flux, and we gave that sum's delta function a Gaussian's standard deviation of 0.85 meV, which is four spacings of the lower half of the modes. The modes have Bose–Einstein statistics, and the structure is frozen at every temperature. Anharmonicity, the long free paths of sound waves, any electrons' heat and a film's interfaces are left out.", "known_error": "It usually reads low, and it failed its check on films. For about 55 bulk oxide glasses at room temperature, it gave a median 0.8 of the measured value, and 0.65 to 1.1 for eight in ten. About a quarter of those were measured as diffusivities, which we multiplied by our own heat capacities. For 19 oxide and nitride films the median was 0.8 too, but that range was 0.5 to 1.6, and it predicted the changes between one laboratory's films no better than assuming none. In–Zn and In–Ga–Zn oxides read 0.45 to 0.75, and no oxide of Hf or Zr could be checked. Other temperatures are nearly unchecked, and the cold values can be much lower still, as Si₃N₄'s was at 100 K.", "at_300_k_w_per_m_k": 0.713, "along_x_y_and_z_at_300_k_w_per_m_k": [0.715, 0.701, 0.722], "by_temperature_w_per_m_k": {"100 K": 0.422, "150 K": 0.545, "200 K": 0.625, "250 K": 0.678, "300 K": 0.713, "400 K": 0.754, "500 K": 0.775, "600 K": 0.788}}, "dielectric_response": {"method": "Perturbation theory in r²SCAN+rVV10 by our DFT code, on a shifted 2×2×2 mesh, with the ions' part from the harmonic modes at Γ. One soft mode can dominate that part in a cell.", "known_error": "These weren't themselves checked against measurements. In 356 oxide cells both constants were a median 2% above those of a method in VASP, whose static constant erred by about 25% against measured oxides. That one was 1.6 to 1.8 times too high for five of nine films with much La or Zr, and only 0.4 to 0.6 of the four highest measured constants, those of Nb₂O₅, SrTa₂O₆, LaLuO₃ and a bismuth borate.", "electronic_dielectric_constant": 3.93, "static_dielectric_constant": 20.8, "mean_born_charges_e": {"Hf": 4.23, "La": 3.99, "O": -2.46, "Sr": 2.51, "Zr": 4.5}}, "run_times": ["r²SCAN+rVV10 relaxation, perturbation theory with a field and Allen–Feldman sums in our DFT code (98 atoms): 683 s on 16 vCPUs (AMD EPYC)."]}